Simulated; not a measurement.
{"formula": "LaY2Cu2Al7", "space_group": "R-3m", "property": "orbital make-up of the electronic states", "method": {"name": "r²SCAN, with Löwdin's projections of the states", "program": "our DFT code", "known_error": "In our tests on 61 crystals, our DFT code and VASP agreed within 0.05 eV on a centre and 1 point on a share nine times in ten, but another choice of orbitals often changes a share by 10 to 60% of itself, and typically moves a centre by 0.1 eV, or by 0.3 for an early metal's d and 0.7 for a metal's p."}, "notes": ["Our DFT code projects the states on free atoms' orbitals, made orthogonal by Löwdin's method, and our own script averages over energy, so counts and shares are approximate.", "A shell's centre is the mean energy of the middle 80% of its filled states, over all its element's atoms, and its marks are the means around their 10% and 90% points. Its count includes its share of the bonds, so a formally empty shell has one too.", "Energies are from the Fermi level, and states are counted down to −12 eV, or −17 for La 5d, Y 4d and Al 3p. A shell may have gaps between its marks, so its centre is a mean and needn't be a level. Weight in a distant band can pull a mark far out, and the centre too.", "Densities of states are of both spins, and are converged to about 5%, except beside narrow peaks and in dips. Those at the Fermi level are averaged over about 0.1 eV, so beside a steep edge they take in its tail.", "The rest of the states lies in shells that aren't named, such as most elements' outer s, or in no orbital, as between the atoms. Most metals' empty p shells aren't projected on, so their neighbours' counts and shares take in part of that weight.", "The d shells of La and Y are wide enough to take in part of the neighbours' states, so their weight in the filled states and at the Fermi level can be too high.", "The f shell of La is empty in the free atom, so its count is mixed in from other states, and its weight in the filled states and at the Fermi level depends much on the projection."], "structure": {"cell": {"a": 5.531, "c": 25.616}, "sites": [["La", "3a", 0, 0, 0], ["Y", "6c", 0, 0, 0.1421], ["Cu", "6c", 0, 0, 0.3354], ["Al", "3b", 0, 0, 0.5], ["Al", "18h", 0.1637, 0.8363, 0.254]], "relaxed_in": "r²SCAN", "starting_structure": "a calculated one from the Open Quantum Materials Database"}, "values": {"filled_shells": {"La 5d": {"electrons_per_atom": 2.4, "centre_eV": -2.29, "lower_mark_eV": -5.9, "upper_mark_eV": -0.3}, "La 4f": {"electrons_per_atom": 0.2, "centre_eV": -1.81, "lower_mark_eV": -4.5, "upper_mark_eV": -0.2}, "Y 4d": {"electrons_per_atom": 2.2, "centre_eV": -1.79, "lower_mark_eV": -5.4, "upper_mark_eV": -0.2}, "Cu 3d": {"electrons_per_atom": 9.7, "centre_eV": -3.6, "lower_mark_eV": -4.4, "upper_mark_eV": -2.7}, "Al 3p": {"electrons_per_atom": 2.3, "centre_eV": -3.16, "lower_mark_eV": -7.3, "upper_mark_eV": -0.7}}, "states_at_the_fermi_level_per_eV_per_atom": 0.43, "mean_states_per_eV_per_atom_in_ranges_from_the_fermi_level": {"−1.5 to 0 eV": 0.48, "−0.3 to 0 eV": 0.49, "0 to 0.3 eV": 0.31, "0 to 1.5 eV": 0.39}, "shares_at_the_fermi_level_percent": {"Y 4d": 36, "Al 3p": 35, "La 5d": 15, "Cu 3d": 3, "La 4f": 1, "the rest": 10}, "states_at_the_fermi_level_per_eV_per_atom_of_its_element": {"La 5d": 0.77, "La 4f": 0.073, "Y 4d": 0.93, "Cu 3d": 0.076, "Al 3p": 0.26}}, "ground_state": {"method": "r²SCAN", "program": "our DFT code", "energy_above_hull_meV_per_atom": 0, "magnetic_order": "none"}, "notes_on_the_results": {"notes": ["Within 1.5 eV of the Fermi level the density of states, per eV and atom and averaged over about 0.1 eV, is highest (0.72) at +1.45 eV. Within 1.5 eV of the Fermi level it is lowest (0.20) at +0.70 eV."]}, "run_times": {"this_property": ["Our DFT code, r²SCAN single point with density of states (12 atoms, 8×8×8 k-mesh, 14×14×14 k-mesh for the density of states): 30 s on 16 vCPUs (AMD EPYC)."]}}